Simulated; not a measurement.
{"formula": "BaGa2H2", "space_group": "P-3m1", "property": "surface energy and work function", "of": {"face": "(0 0 0 1)", "termination": "half a plane of Ba, with H at 0.65 Å beneath it as cut"}, "method": {"name": "r²SCAN on a slab", "program": "dft", "known_error": "In our r²SCAN tests, work functions were 0.2 eV too low on average and up to 0.7 (37 faces of 16 crystals), and five elements' mean surface energies within 21% of measurement; compounds' are untested."}, "notes": ["The surface stress is rough: in our test on one face of a metal, it went from 0.8 to 1.9 N/m with the mesh and the thickness.", "The cut leaves half of one plane on each side, and a face that ends in a whole plane can have very different values.", "The cut breaks 17.0 Ba–Ga (3.49 Å) and 17.0 Ba–H (2.69 Å) bonds per nm², for the two new faces together.", "The slab is bare and stoichiometric. A learned potential (PET-OMat) chose its cut and starting positions, from which r²SCAN relaxed it. A reconstruction may have been missed, and no other thickness was tried."], "caution": "Some of these results are doubtful; see the notes after them.", "values": {"surface_energy_J_per_m2": 0.78, "work_function_eV": 1.06, "tensile_surface_stress_averaged_over_directions_N_per_m": 0.1, "outer_atoms_move_out_from_slab_middle_A": {"Ba": -0.47}}, "structure": {"cell": {"a": 4.513, "c": 4.96}, "sites": [["Ba", "1a", 0, 0, 0], ["Ga", "2d", "1/3", "2/3", 0.468], ["H", "2d", "1/3", "2/3", 0.131]], "relaxed_in": "r²SCAN", "starting_structure": "a measured one, of the deuterated compound, from the Crystallography Open Database", "slab": {"atoms": 30, "thickness_A": 14.9, "surface_cell": {"a": 4.51, "b": 7.82, "gamma": 90.0}}}, "ground_state": {"method": "r²SCAN", "program": "dft", "energy_above_hull_meV_per_atom": 0, "magnetic_order": "none"}, "notes_on_the_results": {"notes": ["The slab has a gap of 0.11 eV, at whose middle the Fermi level is taken.", "A work function as low as this is doubtful, and the real one is probably higher."]}, "run_times": {"this_property": ["The learned potential PET-OMat, first guess at the structure, which DFT may not use (5 atoms): 9 s on 4 vCPUs (AMD EPYC).", "The learned potential PET-OMat, screening and relaxations of candidate slabs, 3 runs (at most 112 atoms): from 19 s (1 face) to 2.6 min (14 faces) on 16 vCPUs (Intel Xeon), summing to 3.3 min.", "r²SCAN relaxation in a fixed cell, 4 runs (cell with vacuum): from 27 s (25 atoms, 64 k-points, 5 steps) to 40 s (30 atoms, 40 k-points, 6 steps) on 16 vCPUs, summing to 2.1 min.", "r²SCAN single point, 5 runs: from 16 s (10 atoms, 1,176 k-points) to 43 s (25 atoms, 144 k-points, cell with vacuum) on 16 vCPUs (AMD EPYC), summing to 2.5 min.", "r²SCAN single point, 2 runs (5 atoms, 3,168 k-points): 86 to 88 s each on 4 vCPUs (AMD EPYC).", "r²SCAN single point with band energies (30 atoms, 84 k-points, bands at 22 k-points, cell with vacuum): 39 s on 16 vCPUs (AMD EPYC).", "Together these used 2.5 vCPU-hours.", "These runs were for 4 cuts of its faces together."]}}